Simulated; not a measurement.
{"formula": "Al2MoO6", "space_group": "P4_2/mnm", "property": "point defect", "of": {"defect": "Mo vacancy"}, "method": {"name": "HSE06 supercell at one k-point, with the atoms held where r²SCAN left them after a search in PBEsol, and corrected for its size", "program": "VASP 6.6.1, with our DFT code for the band gap and the permittivities, and pydefect 0.10.1 for the correction"}, "notes": ["Each charge's spin was chosen at a k-point that splits degenerate levels, and in PBEsol unless another came close there, so a higher one may be the true one. Only the nearest neighbours are listed, so longer bonds may be left out.", "The remaining notes are on the crystal's structure and ground state.", "The gap in r²SCAN is typically 20 to 30% too narrow, by our tests."], "caution": "Some of these results are doubtful; see the notes after them.", "values": {"host_band_gap_eV": 2.21, "stable_charges": null, "transition_levels": [{"charges": "+1/-1", "above_valence_band_eV": null, "below_conduction_band_eV": null}, {"charges": "-1/-2", "above_valence_band_eV": null, "below_conduction_band_eV": null}, {"charges": "-2/-3", "above_valence_band_eV": 2.16, "below_conduction_band_eV": 0.05}]}, "structure": {"cell": {"a": 4.487, "c": 8.572}, "sites": [["Al", "4e", 0, 0, 0.336], ["Mo", "2a", 0, 0, 0], ["O", "4f", 0.305, 0.305, 0], ["O", "8j", 0.3019, 0.3019, 0.3338]], "relaxed_in": "r²SCAN", "starting_structure": "a calculated one from the Alexandria database"}, "ground_state": {"method": "r²SCAN", "program": "our DFT code", "energy_above_hull_meV_per_atom": 60, "magnetic_order": "none"}, "notes_on_the_results": {"notes": ["Charges from +2 to −6 were calculated, in a supercell of 90 atoms whose images lie 9.7 Å apart. There, at one mean-value k-point, away from Γ, VASP relaxed 74 defect structures with PBEsol, and then, with r²SCAN, the best at each charge that the defect held. A relaxation stops, often at its first step in the second functional, once it is predicted to gain under 4 meV more in the first or 8 meV in the second, and that gain is counted. One that runs out of steps may have up to 50 meV left. The size correction (after Kumagai and Oba) uses a static permittivity of 25.", "VASP then ran HSE06 on seven of the defect's structures and on the perfect cell, with the atoms held. Those are the states that were stable in r²SCAN or might become so, and the hybrid hasn't tested any other charge. The valence-band top is the perfect cell's highest level, moved by r²SCAN's step from its k-point to the true top, and the gap of 2.2 eV is HSE06's by our DFT code.", "The study in r²SCAN has these doubts. The closed shell at a charge of 0 came out unstable beside a stable open one, from whose structure it wasn't started. So a lower form or spin of it may have been missed, and its energy and levels aren't settled. That charge may be the lowest in mid-gap, so the energy there isn't settled. With the Fermi level at the conduction-band bottom, Al on Mo's site and a distant vacancy of Al together cost 7.8 eV less, so there this vacancy may turn into such a pair. The hybrid ran only on its structures, so a level beside a charge of 0 isn't settled here either.", "As the Fermi level rises through the gap, the defect's charge seems to go from +1 to −1, then −2, then −3. (+1/−1) isn't settled: at a charge of 0, a further electron may well be held like the one before it, but this method can't show by how much. Whatever that state's energy, the charges +1 and −1 cross 1.33 eV above the valence-band top and 0.88 eV below the conduction-band bottom, so the donor level is at least that deep. The charge of −1 may not be stable at all, since the state at a charge of 0 may lie lower. (−1/−2) isn't settled, and came out 1.79 eV above the valence-band top and 0.42 eV below the conduction-band bottom. (−2/−3) lies 2.16 eV above the valence-band top and 0.05 eV below the conduction-band bottom.", "Counting from the valence-band top, the study from r²SCAN's energies, in the same gap, has (+1/−1) at 1.36 eV; (−1/−2) at 1.84 eV. Not all of that study's levels are settled.", "At a charge of −3, with one unpaired electron and 70% of the atoms' spin on one O, one O atom nearby moves 1.6 Å towards the site, and then has 1 O at 1.34 Å. At a charge of −2, one O atom nearby moves 1.7 Å, into the empty site, and then has 2 O at 1.45 to 1.50 Å. At a charge of −1, with one unpaired electron and 72% of the atoms' spin on one O, one O atom nearby moves 2.0 Å, into the empty site, and then has 2 O at 1.46 Å. At a charge of +1, with three unpaired electrons and 83% of the atoms' spin on three O, one O atom nearby moves 2.0 Å, into the empty site, and then has 2 O at 1.44 to 1.47 Å.", "At a charge of +1, HSE06 leaves a force of 1.2 eV/Å, net of any in the perfect cell, on an atom, so that state might gain up to some tenths of an eV by relaxing.", "At a charge of −4 or above, the vacancy's holes can bond the anions around it in many ways. So further starting structures brought those anions together, or moved one towards the empty site. The most promising new structures, if any, were also relaxed in r²SCAN, and count where it finds them clearly lower. A still lower one isn't ruled out. That near the conduction-band bottom, and at so high a charge, (−2/−3) may not lie in the gap at all, given the error of the correction for the cell's size.", "These further numbers aren't settled. By HSE06's own states, at +1, 0, −1, −2, −3, −4 and −5, (+1/0) lies 0.61 eV inside the conduction band.", "In the study in r²SCAN, the last electron at a charge of −3 is bound hardly more deeply, if at all, than one that traps itself in the perfect crystal, which gains 0.27 eV with its self-interaction avoided. So it may belong or pass to the host, and that charge may not be stable."], "on_the_method": {"known_error": "This sort of defect wasn't checked systematically, but donors' levels deeper than 0.1 eV were 0.3 eV from measured ones on average, and anion vacancies' 0.5 eV."}}, "run_times": {"this_property": ["Our DFT code, r²SCAN single point (18 atoms, 75 k-points): 9 s on 4 vCPUs (AMD EPYC).", "Our DFT code, HSE06 single point (18 atoms, 108 k-points): 31 s on 16 vCPUs (AMD EPYC).", "Our DFT code, r²SCAN single point with band energies (18 atoms, 128 k-points, bands at 4 k-points): 13 s on 4 vCPUs (Intel Xeon Platinum 8375C).", "Our DFT code, r²SCAN DFPT Γ-point phonons, permittivity and Born charges with their ground state (18 atoms, 128 k-points, further k-points of its own for the field's response): 5 s on one H100 GPU.", "pydefect, finite-size charge corrections, 82 runs: 2 to 5 s each on 4 vCPUs, summing to 3.5 min.", "Its runs, timed or not, include those on the perfect crystal, and the semilocal search for the defect's structures."]}}